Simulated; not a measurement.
{"formula": "(NH4)2NaFeF6", "space_group": "Fm-3m", "property": "effective masses", "method": {"name": "r²SCAN+U without spin–orbit coupling or phonons, as the bare bands' conductivity masses, averaged over each edge's carriers at 300 K", "program": "The DFT code and BoltzTraP2 26.3.1"}, "notes": ["The distance to the next band is the least at one k-point, among the states within 0.1 eV of the edge.", "The masses are averaged over magnetic domains.", "The moments are held in their order, which a real crystal may have lost at 300 K. Another order, even of nearly the same energy, can halve or double a heavy mass.", "Values are capped at 50 mₑ. A heavier mass is only rough, and the interpolation's noise can make it far too light.", "These masses can depend strongly on the U, and with the same U two codes differed by a quarter in one of our tests. Real carriers in such a crystal may hop as small polarons, which are left out.", "The remaining notes are on the crystal's structure and ground state.", "In our tests on five chlorides and bromides, the gap in r²SCAN with a U was up to 1.5 eV too narrow. We have tested no fluoride, whose gap may be several eV too narrow.", "r²SCAN+U can choose the wrong magnetic order, or give one to a crystal that really has none."], "caution": "Some of these results are doubtful; see the notes after them.", "values": {"electron_mass_mₑ": "over 50", "electron_density_of_states_mass_mₑ": 32, "effective_density_of_conduction_states_at_300_K_per_cm3": 4.6e+21, "distance_to_the_next_conduction_band_of_its_spin_eV": 0.0, "hole_mass_mₑ": 11, "hole_density_of_states_mass_mₑ": 10, "effective_density_of_valence_states_at_300_K_per_cm3": 8.3e+20, "distance_to_the_next_valence_band_of_its_spin_eV": 0.0}, "structure": {"cell": {"a": 8.525}, "sites": [["Na", "4a", 0, 0, 0], ["Fe", "4b", 0.5, 0.5, 0.5], ["N", "8c", 0.25, 0.25, 0.25], ["H", "32f", 0.3191, 0.3191, 0.3191], ["F", "24e", 0.2727, 0, 0]], "relaxed_in": "r²SCAN+U (U = 2.5 eV on Fe)", "starting_structure": "a calculated one from the Materials Project"}, "ground_state": {"method": "r²SCAN+U", "program": "dft", "energy_above_hull_meV_per_atom": 5, "magnetic_order": "antiferromagnetic"}, "notes_on_the_results": {"notes": ["Electrons: 120 mₑ in all directions. Their density-of-states mass, with all bands and valleys, is 32.3 mₑ. At the edge's own wavevector, the next band of its spin lies 0.04 eV higher. Among the states within 0.1 eV of the edge, that vertical distance falls to zero.", "The magnetic cell is twice as large as the crystal's primitive cell. That folds the bands, so the next band can be the same one, brought from another wavevector.", "A check of the slopes at some points suggests that the interpolation makes the electrons about 9% too heavy."], "on_the_method": {"known_error": "We have no test on magnets or on bands as narrow as its electrons' and holes', whose masses depend strongly on the functional and the U, and whose real carriers often hop as small polarons."}}, "run_times": {"this_property": ["r²SCAN+U single point with band energies, 5 runs (36 atoms, 108 k-points, spin-polarised): from 5 s (bands at 2 k-points) to 48 s (bands at 320 k-points) on 16 vCPUs (AMD EPYC), summing to 2.1 min.", "BoltzTraP2, band interpolation and Boltzmann transport (36 atoms, 10 bands, 145 irreducible k-points): 3 s on 4 vCPUs (AMD EPYC).", "Together these used 34 vCPU-minutes."]}}